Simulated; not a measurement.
{"formula": "RbI", "space_group": "Fm-3m", "property": "the optical frequencies, with the atoms that move in each", "method": {"name": "lattice dynamics at Γ, starting from the crystal as relaxed in r²SCAN+D4", "program": "our DFT code", "run_in": "r²SCAN+D4", "as_run": ["Our DFT code calculated the vibrations at Γ from displacements in r²SCAN+D4, for the relaxed crystal."], "in_general": "The harmonic frequencies at the zone centre of the primitive cell are calculated in the ground state's own method and magnetic order, for a metal or an insulator. They leave out the longitudinal shift, anharmonicity and the rest of the zone, so they can't show that a crystal is stable. Against 15 or more crystals' measurements, r²SCAN's and HSE06's highest frequency was typically 2 or 3% off, more if soft. Our DFT code gives the force constants, or VASP the forces on displaced atoms, from which our own scripts take them. The scripts impose the crystal's symmetry and the acoustic sum rule, and find the modes."}, "notes": ["Our DFT code calculated the vibrations at Γ from displacements in r²SCAN+D4, for the relaxed crystal."], "values": {"lowest_optical_vibration_at_Γ_in_cm⁻¹": 78, "highest_vibration_at_Γ_without_the_longitudinal_shift_in_cm⁻¹": 78}, "structure": {"cell": {"a": 7.361}, "sites": [["Rb", "4a", 0, 0, 0], ["I", "4b", 0.5, 0.5, 0.5]], "relaxed_in": "r²SCAN+D4", "starting_structure": "a measured one from the Crystallography Open Database"}, "notes_on_the_results": {"notes": ["Optical vibrations at Γ in cm⁻¹: 78 (×3). Its kinetic energy is 60% Rb and 40% I. In a polar crystal these are the transverse frequencies.", "Each element's frequency in cm⁻¹, if one of its atoms moved in every primitive cell, all in step, with the other atoms held, as a root mean square over sites and directions: Rb 60 and I 49. The root mean square of all the frequencies at Γ, with the three acoustic ones as zero, is 55 cm⁻¹."]}, "run_times": {"this_calculation": ["Our DFT code, r²SCAN+D4 finite-difference Γ-point phonons with their ground state (2 atoms, 5×5×5 k-mesh): 16 s on 4 vCPUs (Intel Xeon)."]}}